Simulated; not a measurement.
{"formula": "Tl2ErYSe4", "space_group": "P2/m", "property": "effective masses", "method": {"name": "r²SCAN+rVV10 without spin–orbit coupling or phonons, as the bare bands' conductivity masses, averaged over each edge's carriers at 300 K", "program": "Our DFT code and BoltzTraP2 26.3.1", "known_error": "We have no test with 4f electrons in the core, and in our tests against HSE06 with spin–orbit coupling, r²SCAN's mean masses were 8% off for the electrons of 12 semiconductors and 13% off for the holes of nine, which were mostly too light."}, "notes": ["A carrier's mass is the harmonic mean over directions.", "The distance to the next band is the least at one k-point, among the states within 0.1 eV of the edge.", "Spin–orbit coupling on its heavy atoms can change the masses markedly.", "Real 4f levels, which are left out, can lie within the gap, and then take the place of a band edge.", "Coordinates of k are in the reciprocal axes of the conventional cell.", "The remaining notes are on the crystal's structure and ground state.", "Er is calculated as trivalent, with its 4f electrons held in the core, so their moment and levels are left out. Its PAW file is pslibrary's, regenerated with an added f projector that was set by agreement with VASP.", "The gap in r²SCAN+rVV10 is typically 20 to 30% too narrow, by our tests.", "With spin–orbit coupling a gap in r²SCAN+rVV10 is usually too narrow, so it needn't be nearer the real one than the gap without.", "The ground state's values with spin–orbit coupling are our DFT code's without it, plus the changes that VASP finds in r²SCAN, since our DFT code can't add it with our PAW files that hold 4f electrons in the core."], "caution": "The crystal's structure or ground state is in some doubt; see the notes after the results.", "values": {"electron_mass_mₑ": 0.93, "electron_masses_by_direction_mₑ": {"along b": 0.8, "at 11° from a": 0.82, "at 11° from the normal to the ab plane": 1.3}, "electron_density_of_states_mass_mₑ": 2.2, "effective_density_of_conduction_states_at_300_K_per_cm3": 8.4e+19, "conduction_bottom_at": "near k = (0.5, 0.45, −0.5)", "distance_to_the_next_conduction_band_eV": 0.0, "hole_mass_mₑ": 0.28, "hole_masses_by_direction_mₑ": {"normal to the ab plane": 0.16, "along a": 0.45, "along b": 0.46}, "hole_density_of_states_mass_mₑ": 0.31, "effective_density_of_valence_states_at_300_K_per_cm3": 4.3e+18, "valence_top_at": "zone-boundary point k = (0, 0, 0.5)", "distance_to_the_next_valence_band_eV": 1.01}, "structure": {"cell": {"a": 7.13, "b": 4.116, "c": 8.054, "beta": 107.15}, "sites": [["Tl", "1a", 0, 0, 0], ["Tl", "1e", 0.5, 0.5, 0], ["Er", "1f", 0, 0.5, 0.5], ["Y", "1g", 0.5, 0, 0.5], ["Se", "2m", 0.2322, 0, 0.7044], ["Se", "2n", 0.2622, 0.5, 0.2944]], "relaxed_in": "r²SCAN+rVV10", "starting_structure": "a calculated one from the Alexandria database"}, "ground_state": {"method": "r²SCAN+rVV10", "program": "our DFT code", "energy_above_hull_meV_per_atom": 0, "magnetic_order_without_4f_moments": "none"}, "notes_on_the_results": {"notes": ["The remaining notes are on the crystal's structure and ground state.", "The ground state's band edges weren't searched for again with spin–orbit coupling, so its gap with that may be too wide."]}, "run_times": {"this_property": ["Our DFT code, r²SCAN+rVV10 single point with band energies, 5 runs (8 atoms, 48 k-points): from 6 s (bands at 320 k-points) to 15 s (bands at 262 k-points) on 16 vCPUs, summing to 51 s.", "Our DFT code, r²SCAN+rVV10 single point with band energies (8 atoms, 48 k-points, bands at 52 k-points): 30 s on 4 vCPUs (Intel Xeon).", "BoltzTraP2, band interpolation and Boltzmann transport (8 atoms, 5 bands, 625 irreducible k-points): 25 s on 4 vCPUs (AMD EPYC).", "Together these used 17 vCPU-minutes."]}}